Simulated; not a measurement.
{"formula": "Rb2Se3", "space_group": "Cmc2_1", "property": "Seebeck coefficient against doping and temperature", "of": {"carriers": "holes"}, "method": {"name": "Boltzmann equation at a constant relaxation time, on HSE06's bands with spin–orbit coupling, as our own script fitted them to its levels and r²SCAN's", "program": "The DFT code and BoltzTraP2 26.3.1", "known_error": "In our tests on 16 doped crystals with gaps under 1 eV in r²SCAN, it missed 66 measured coefficients by 20 μV/K in the median, and nine in ten by under 70."}, "notes": ["BoltzTraP2 interpolated the bands from 243 k-points that symmetry leaves distinct, and misses further points near the edges by about 1 meV.", "Each mass is that of one parabolic band with as many holes and the same conductivity or Seebeck coefficient.", "While one sign of carrier conducts, the coefficient depends on how the relaxation time changes with energy, and not on its length. The second set of values has scattering in proportion to the density of states, which in doped crystals missed measurements by more, nearly always falling short, and sometimes had the wrong sign.", "The highest power factor is sought among the dopings of 10¹⁷ to 10²¹ per cm³ that give the coefficient the carriers' own sign, and leave the Fermi level within 0.5 eV of the gap.", "Doping only moves the Fermi level in the static crystal's bands, which is crude at 10²¹ per cm³. Phonon drag and polarons are left out, and whether the crystal can be so doped or so heated isn't calculated."], "caution": "Some of these results are doubtful; see the notes after them.", "values": {"net_doping_per_cm3": [1e+18, 1e+19, 1e+20, 1e+21], "seebeck_coefficient_microvolt_per_K": {"300 K": [658, 460, 264, 84], "600 K": [728, 530, 332, 139], "900 K": [757, 566, 368, 171]}, "seebeck_coefficient_with_scattering_by_density_of_states_microvolt_per_K": {"300 K": [596, 398, 208, 42], "600 K": [683, 485, 288, 99], "900 K": [662, 535, 338, 146]}, "seebeck_coefficient_by_axis_microvolt_per_K": {"a": {"300 K": [643, 445, 248, 64], "600 K": [720, 522, 325, 138], "900 K": [758, 574, 376, 186]}, "b": {"300 K": [673, 475, 280, 94], "600 K": [730, 531, 333, 132], "900 K": [753, 556, 358, 155]}, "c": {"300 K": [664, 466, 271, 93], "600 K": [733, 534, 336, 141], "900 K": [758, 564, 365, 165]}}, "conductivity_over_relaxation_time_1e18_per_ohm_m_s": {"300 K": [0.01, 0.1, 0.99, 7.3], "600 K": [0.0064, 0.064, 0.63, 5.1], "900 K": [0.0045, 0.044, 0.44, 3.7]}, "conductivity_over_relaxation_time_by_axis_1e18_per_ohm_m_s": {"a": {"300 K": [0.011, 0.11, 1.1, 6.9], "600 K": [0.0064, 0.064, 0.62, 4.8], "900 K": [0.0044, 0.044, 0.43, 3.7]}, "b": {"300 K": [0.0032, 0.032, 0.31, 2.7], "600 K": [0.0022, 0.022, 0.21, 1.8], "900 K": [0.0015, 0.015, 0.15, 1.2]}, "c": {"300 K": [0.016, 0.16, 1.6, 12], "600 K": [0.011, 0.11, 1.1, 8.7], "900 K": [0.0075, 0.074, 0.73, 6.3]}}, "undoped_seebeck_coefficient_microvolt_per_K": {"900 K": -797}, "undoped_seebeck_coefficient_with_scattering_by_density_of_states_microvolt_per_K": {"900 K": -892}, "undoped_seebeck_coefficient_by_axis_microvolt_per_K": {"a": {"900 K": -871}, "b": {"900 K": -311}, "c": {"900 K": -708}}, "undoped_conductivity_over_relaxation_time_1e18_per_ohm_m_s": {"900 K": 0.001}, "undoped_conductivity_over_relaxation_time_by_axis_1e18_per_ohm_m_s": {"a": {"900 K": 0.0019}, "b": {"900 K": 8.7e-05}, "c": {"900 K": 0.0011}}, "undoped_carriers_of_each_sign_per_cm3": {"900 K": 1.7e+16}, "fermi_level_below_the_valence_band_top_eV": {"300 K": [-0.14, -0.08, -0.01, 0.07], "600 K": [-0.34, -0.22, -0.1, 0.04], "900 K": [-0.56, -0.38, -0.2, -0.01]}, "conductivity_mass_in_electron_masses": {"300 K": [2.8, 2.8, 2.9, 3.8], "600 K": [4.4, 4.4, 4.5, 5.5], "900 K": [6.3, 6.4, 6.5, 7.5]}, "seebeck_mass_in_electron_masses": {"300 K": [3.6, 3.6, 3.5, 3.0], "600 K": [3.1, 3.1, 3.0, 2.7], "900 K": [2.7, 2.7, 2.7, 2.5]}, "highest_power_factor_over_relaxation_time_1e10_W_per_m_K2_s": {"300 K": 8.4, "600 K": 11, "900 K": 11}, "doping_at_that_power_factor_per_cm3": {"300 K": 3e+20, "600 K": 5e+20, "900 K": 8e+20}, "seebeck_coefficient_at_that_power_factor_microvolt_per_K": {"300 K": 179, "600 K": 189, "900 K": 194}, "gap_of_these_bands_eV": 1.55}, "structure": {"cell": {"a": 7.766, "b": 10.853, "c": 7.838}, "sites": [["Rb", "4a", 0, 0.0802, 0], ["Rb", "4a", 0, 0.402, 0.2209], ["Se", "4a", 0, 0.2893, 0.6699], ["Se", "8b", 0.2411, 0.3377, 0.8473]], "relaxed_in": "r²SCAN+rVV10", "starting_structure": "a measured one from the Crystallography Open Database"}, "ground_state": {"method": "r²SCAN+rVV10", "program": "dft", "energy_above_hull_meV_per_atom": 0, "magnetic_order": "none"}, "notes_on_the_results": {"notes": ["The bands are r²SCAN's, corrected by a fit to HSE06's own levels at 38 k-points. Near the edges the fit misses a point that is left out of it by about 3 meV, on average.", "The bands have a gap of 1.55 eV, against a gap of 0.97 eV in r²SCAN with spin–orbit coupling.", "Within 0.3 eV of their top, the valence bands have maxima at a point near k = (0.65, 0.02, 0) (2 valleys), at a point near k = (0.4, 0, 0) (2 valleys, 0.18 eV lower), at the zone-boundary point k = (0, 0, 0.5) (one valley, in one spin–orbit branch, 0.19 eV lower) and at the zone-boundary point k = (0, 1, 0.5) (one valley, in one spin–orbit branch, 0.23 eV lower). Here k is in the reciprocal axes of the conventional cell. Valleys with a barrier of under 15 meV between them count as one. Where the coupling parts the spins, a valley that is named for a point may lie beside it.", "At 900 K and light doping, the undoped crystal's own electrons and holes shrink the second set's values, which then hang on the gap.", "The undoped values hang on the gap, and the coefficient above all on the assumption that electrons and holes have the same relaxation time. At 900 K they hold only for a perfect crystal, since a real one's defects can outnumber so few carriers. At 900 K the coefficient can be tens of μV/K off, since the sums count no state over 18 kT from the Fermi level. At 300 and 600 K the gap is too wide for the sums to give them.", "The values without an axis are for grains of all orientations side by side. It can conduct under 5% as well along b as it does at best, so the coefficient there is of little use.", "The remaining notes are on the crystal's structure and ground state.", "At its size, the gap in r²SCAN+rVV10 is typically 20 to 40% too narrow, by our tests, and can be under half the real one."]}, "run_times": {"this_property": ["r²SCAN single point, 2 runs (10 atoms): 8 s (32 k-points) and 18 s (128 k-points) on 4 vCPUs (AMD EPYC).", "r²SCAN single point with band energies (10 atoms, 72 k-points, bands at 76 k-points): 14 s on 16 vCPUs (AMD EPYC).", "r²SCAN single point with band energies, 2 runs (10 atoms, 72 k-points): 18 s (bands at 17 k-points) and 29 s (bands at 27 k-points) on 4 vCPUs (AMD EPYC).", "r²SCAN+SOC single point with band energies, 6 runs (10 atoms, 60 k-points): from 16 s (bands at 4 k-points) to 56 s (bands at 111 k-points) on 16 vCPUs (AMD EPYC), summing to 3.7 min.", "Gaussian-process model of a hybrid's correction to the bands, 3 runs: 2 s each on 4 vCPUs (Intel Xeon), summing to 6 s.", "HSE06+SOC single point with band energies, 4 runs (10 atoms, 3×3×3 k-mesh, light settings): from 1.8 min (bands at 6 k-points) to 2.1 min (bands at 9 k-points) on 32 vCPUs (AMD EPYC), summing to 8.0 min.", "BoltzTraP2, band interpolation and Boltzmann transport (10 atoms, 14 bands, 243 irreducible k-points): 5 s on 4 vCPUs (Intel Xeon).", "BoltzTraP2, band interpolation and search for valleys (10 atoms, 14 bands, 243 irreducible k-points): 3 s on 4 vCPUs (Intel Xeon).", "Together these used 5.4 vCPU-hours."]}}